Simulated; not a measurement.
{"material": "amorphous SiO₂/largely crystalline HfO₂ with an oxide layer of 50% Li and 50% Sr", "family": "dipole layers between amorphous silica and largely crystalline hafnia", "design": {"dopant": "Sr", "codopant": "Li", "share": 50}, "added_cations_1e14_per_cm2": {"Li": 3.63, "Sr": 3.63}, "method": "Learned potentials made this structure. NEP89 quenched the two films, and PET-MAD relaxed them, and then, with every mass set to 25 u, melted the middle of the stack at 5000 K, held it at 3200 K for 4.5 ps, cooled it to 1400 K in 9 ps and then to 100 K, and relaxed it. r²SCAN at 500 eV (PAW, Γ point, dipole correction) then relaxed it for up to 12 steps, towards 0.12 eV/Å. Atoms tagged 0 stayed where the potentials put them, and those tagged 2 moved as one body. The undoped stacks' and crystalline oxides' values were calculated beforehand in the DFT code, with the same PAW files. A threshold shift is the vacuum step of a blank, which is the same stack with a layer of HfO₂, less this stack's.", "check_against_measurements": "This method missed its check: for six elements, differences between mean shifts were 0.32 V off, where 0.25 was allowed and predicting no change gives 0.44. That supports a large change's direction, and not its size. The other quantities are unchecked. No measured shift was compared for Li. Measured with Sr alone, in other stacks: the most negative of five caps of unknown dose (Kirsch et al., Applied Physics Letters, 2008), whose shifts were 0.25 to 0.6 V in size (Sivasubramani et al., VLSI Symposium 2007).", "limits": "There is no silicon channel, gate metal or fixed charge, and the layer was put at the interface by hand. The potentials have no explicit long-range electrostatics. PET-MAD's energies favour large dipoles more than r²SCAN's do, so it probably exaggerates differences between layers. The slab's free faces can set its gap. The melt's height is fixed by an assumed volume for each oxide, which the added thickness mostly repeats.", "note": "This is one small glass. Its step scatters from glass to glass by 0.6 to 1.2 V, depending on the layer, so only the mean of many is a prediction. A state's shares are as the DFT code divides it among the atoms, and another division would give other shares.", "zero_of_the_shifts": "The blank only adds HfO₂ to HfO₂, which should shift nothing, yet its vacuum step lies 0.26 ± 0.05 V from that of the stack with no layer, for an unknown cause. So the zero of these shifts is unsure by about that much, and those from the blank were mostly more negative than the measured ones.", "threshold_shift_of_all_cells_V": {"mean": -0.884, "standard_error": 0.082, "cells": 128, "mean_from_the_stack_with_no_layer": -0.619}, "r2SCAN": {"vacuum_step_hafnia_less_silica_eV": -0.856, "slab_gap_eV": 4.126, "highest_filled_state_shares": {"O": 0.94, "Si": 0.01, "Hf": 0.04, "Sr": 0.01, "Li": 0.01}, "lowest_empty_state_shares": {"O": 0.41, "Si": 0.0, "Hf": 0.59, "Sr": 0.0, "Li": 0.0}, "threshold_shift_V": -0.973, "largest_force_left_eV_per_angstrom": 0.078, "dopants": {"Li": {"effective_coordination_number": 3.15, "oxygen_bond_angstrom": 1.959, "share_of_its_oxygens_on_Si": 0.5, "share_of_its_oxygens_on_Hf": 0.5}, "Sr": {"effective_coordination_number": 4.45, "oxygen_bond_angstrom": 2.497, "share_of_its_oxygens_on_Si": 0.4, "share_of_its_oxygens_on_Hf": 0.67}}, "Si_O_Si_bridges": 44, "oxygens_on_one_Si": 8, "O_O_bonds": 0}, "structure_from_the_learned_potentials": {"cell_angstrom": [10.5, 10.5, 28.0], "elements": "O O Si O O Si O O O O Si Si O Si O O Si Si Si O Si O O O Si Si O O O O Si Si O O O O Si O O O O O Si O Si Si O Si O O O O Si O O O O O O O O Si O Si Si Si O O Si O O O O O Hf O O O O O O Hf Hf Hf Hf O Hf Hf O O O O O O O Hf O Hf O O O O O O Hf O Hf Hf O O Hf O Hf O O O O O Hf Hf Hf O O Hf O O O Hf O O O Hf Hf O O Hf O O O O Hf Hf O O Sr Li O Sr Li Li O O O Sr O O Sr Li", "tags": "10011100110111100111001010010100011010000001010000110001011001111111010121122121211112211111222221211221122211222122111111112222111221221211222211111111111111", "positions_angstrom": [[10.461, 7.17, 12.179], [4.109, 6.675, 7.256], [1.584, 4.051, 7.779], [8.841, 9.231, 12.059], [6.953, 5.332, 11.07], [3.046, 3.654, 10.353], [2.352, 7.379, 5.503], [8.678, 5.124, 7.396], [3.412, 2.248, 9.718], [8.669, 3.325, 9.452], [1.629, 8.667, 6.223], [7.231, 4.561, 12.503], [0.799, 9.673, 12.77], [1.704, 8.928, 9.416], [4.28, 1.304, 12.584], [1.655, 8.47, 7.85], [7.398, 9.168, 8.312], [3.834, 7.751, 11.476], [8.024, 10.354, 11.205], [3.758, 3.413, 14.237], [3.836, 0.393, 6.081], [2.869, 3.189, 7.311], [3.096, 6.868, 12.562], [0.127, 3.354, 7.615], [5.172, 4.135, 14.71], [7.943, 5.652, 6.032], [7.91, 9.407, 5.212], [0.278, 8.904, 10.195], [6.96, 10.434, 7.392], [2.68, 7.946, 10.279], [5.672, 6.67, 7.676], [6.789, 10.482, 5.771], [5.194, 10.15, 5.531], [2.283, 10.428, 9.508], [6.644, 0.146, 12.061], [5.534, 3.272, 6.437], [10.422, 8.746, 11.807], [0.074, 8.82, 5.735], [6.182, 8.06, 8.372], [6.534, 6.389, 6.345], [7.602, 4.289, 5.16], [2.514, 9.981, 5.829], [3.943, 3.288, 6.082], [4.869, 0.227, 10.142], [9.007, 8.393, 5.938], [5.025, 0.098, 11.752], [3.984, 0.674, 7.686], [2.973, 6.073, 6.25], [8.116, 2.613, 7.063], [3.692, 1.853, 5.327], [10.109, 3.702, 11.56], [1.905, 4.339, 9.4], [9.042, 3.619, 7.911], [3.614, 4.779, 5.428], [7.008, 1.477, 5.127], [4.39, 9.154, 12.114], [8.846, 6.849, 5.385], [2.578, 3.386, 11.883], [7.634, 3.046, 12.014], [8.65, 8.45, 7.536], [5.913, 5.393, 8.644], [3.636, 0.758, 9.236], [8.952, 1.169, 11.023], [8.922, 2.82, 10.993], [3.173, 2.435, 13.087], [5.583, 5.562, 10.247], [8.428, 5.294, 13.266], [4.385, 4.525, 10.505], [7.038, 2.917, 5.897], [7.7, 9.687, 9.781], [1.665, 5.462, 7.001], [1.87, 1.799, 13.751], [0.428, 5.922, 22.867], [0.35, 5.855, 15.372], [2.83, 4.085, 18.775], [8.069, 7.663, 20.858], [5.348, 0.667, 21.053], [4.144, 4.186, 17.364], [8.113, 2.411, 22.812], [6.656, 9.61, 18.707], [0.423, 2.422, 22.872], [5.192, 9.365, 17.318], [2.55, 7.765, 18.735], [10.463, 6.007, 17.305], [5.077, 5.997, 17.385], [0.421, 9.424, 22.873], [6.821, 4.162, 22.44], [7.801, 7.627, 18.665], [9.17, 9.314, 19.149], [1.428, 9.527, 18.911], [6.382, 7.63, 17.203], [6.746, 5.562, 18.491], [8.069, 4.16, 20.854], [8.113, 9.408, 22.818], [5.348, 4.167, 21.05], [1.571, 7.673, 22.444], [0.098, 0.67, 21.056], [2.642, 0.728, 18.604], [2.818, 7.678, 20.857], [3.868, 2.344, 19.305], [10.037, 2.055, 15.216], [8.068, 0.659, 20.86], [5.348, 7.67, 21.052], [9.31, 2.323, 19.211], [1.071, 0.087, 14.577], [0.096, 7.672, 21.057], [4.233, 2.418, 21.339], [6.819, 7.663, 22.442], [6.85, 2.455, 18.378], [1.527, 2.63, 18.21], [1.569, 0.672, 22.447], [8.118, 5.907, 22.813], [9.484, 2.417, 21.341], [9.449, 4.114, 17.25], [5.672, 2.416, 22.867], [2.864, 9.424, 22.817], [6.048, 3.068, 15.524], [8.92, 0.611, 17.209], [8.053, 4.074, 18.758], [10.412, 9.368, 17.422], [10.295, 2.156, 17.173], [1.099, 0.532, 16.912], [3.834, 7.686, 17.115], [7.788, 0.751, 18.836], [2.819, 4.17, 20.854], [2.869, 5.922, 22.808], [2.866, 2.425, 22.815], [9.486, 5.916, 21.341], [1.149, 7.755, 17.197], [9.085, 7.57, 17.116], [3.985, 6.049, 19.208], [9.482, 9.419, 21.344], [6.818, 0.662, 22.444], [4.003, 0.607, 17.214], [5.675, 5.916, 22.864], [4.236, 5.919, 21.335], [9.196, 5.963, 19.185], [0.098, 4.167, 21.056], [1.534, 5.673, 18.51], [3.937, 9.359, 19.176], [1.574, 4.17, 22.442], [4.232, 9.42, 21.342], [5.671, 9.415, 22.87], [2.819, 0.676, 20.86], [0.222, 3.885, 13.857], [1.611, 6.553, 11.503], [5.932, 10.157, 15.702], [7.519, 1.247, 14.948], [9.466, 5.63, 11.639], [5.156, 2.526, 17.347], [5.837, 4.486, 13.259], [2.693, 9.685, 14.946], [10.135, 9.383, 15.361], [9.012, 7.399, 14.445], [4.91, 5.608, 15.379], [5.062, 7.032, 10.684], [2.614, 7.292, 14.915], [4.138, 0.348, 15.287]]}, "structure_after_r2SCAN": {"cell_angstrom": [10.5, 10.5, 28.0], "elements": "O O Si O O Si O O O O Si Si O Si O O Si Si Si O Si O O O Si Si O O O O Si Si O O O O Si O O O O O Si O Si Si O Si O O O O Si O O O O O O O O Si O Si Si Si O O Si O O O O O Hf O O O O O O Hf Hf Hf Hf O Hf Hf O O O O O O O Hf O Hf O O O O O O Hf O Hf Hf O O Hf O Hf O O O O O Hf Hf Hf O O Hf O O O Hf O O O Hf Hf O O Hf O O O O Hf Hf O O Sr Li O Sr Li Li O O O Sr O O Sr Li", "tags": "10011100110111100111001010010100011010000001010000110001011001111111010121122121211112211111222221211221122211222122111111112222111221221211222211111111111111", "positions_angstrom": [[10.444, 6.996, 12.12], [4.109, 6.675, 7.256], [1.584, 4.051, 7.779], [8.878, 9.124, 12.048], [6.916, 5.135, 11.046], [3.022, 3.576, 10.364], [2.352, 7.379, 5.503], [8.678, 5.124, 7.396], [3.428, 2.196, 9.702], [8.689, 3.278, 9.435], [1.629, 8.667, 6.223], [7.216, 4.294, 12.423], [0.868, 9.474, 12.683], [1.735, 8.869, 9.422], [4.342, 1.179, 12.528], [1.655, 8.47, 7.85], [7.398, 9.168, 8.312], [3.863, 7.668, 11.449], [8.093, 10.258, 11.192], [3.727, 3.16, 14.246], [3.836, 0.393, 6.081], [2.869, 3.189, 7.311], [3.108, 6.757, 12.498], [0.127, 3.354, 7.615], [5.23, 3.726, 14.628], [7.943, 5.652, 6.032], [7.91, 9.407, 5.212], [0.297, 8.766, 10.164], [6.96, 10.434, 7.392], [2.739, 7.873, 10.23], [5.672, 6.67, 7.676], [6.789, 10.482, 5.771], [5.194, 10.15, 5.531], [2.315, 10.37, 9.55], [6.706, 0.059, 12.039], [5.534, 3.272, 6.437], [10.43, 8.574, 11.768], [0.074, 8.82, 5.735], [6.182, 8.06, 8.372], [6.534, 6.389, 6.345], [7.602, 4.289, 5.16], [2.514, 9.981, 5.829], [3.943, 3.288, 6.082], [4.928, 0.165, 10.092], [9.007, 8.393, 5.938], [5.09, -0.004, 11.695], [3.984, 0.674, 7.686], [2.973, 6.073, 6.25], [8.116, 2.613, 7.063], [3.692, 1.853, 5.327], [10.193, 3.526, 11.502], [1.885, 4.282, 9.412], [9.042, 3.619, 7.911], [3.614, 4.779, 5.428], [7.008, 1.477, 5.127], [4.443, 9.067, 12.069], [8.846, 6.849, 5.385], [2.586, 3.234, 11.892], [7.695, 2.824, 11.9], [8.65, 8.45, 7.536], [5.913, 5.393, 8.644], [3.658, 0.704, 9.241], [9.07, 1.022, 10.927], [9.0, 2.669, 10.918], [3.175, 2.221, 13.055], [5.569, 5.483, 10.241], [8.405, 5.014, 13.207], [4.325, 4.499, 10.477], [7.038, 2.917, 5.897], [7.722, 9.613, 9.784], [1.665, 5.462, 7.001], [1.906, 1.484, 13.669], [0.399, 5.383, 22.735], [0.339, 5.406, 15.258], [2.85, 3.576, 18.636], [8.039, 7.124, 20.727], [5.318, 0.129, 20.922], [4.144, 3.696, 17.198], [8.083, 1.872, 22.681], [6.639, 9.117, 18.596], [0.393, 1.883, 22.74], [5.192, 8.853, 17.201], [2.547, 7.242, 18.612], [10.46, 5.504, 17.192], [5.095, 5.505, 17.292], [0.392, 8.886, 22.742], [6.791, 3.624, 22.308], [7.811, 7.117, 18.55], [9.157, 8.794, 19.027], [1.422, 9.002, 18.8], [6.391, 7.134, 17.122], [6.755, 5.046, 18.383], [8.039, 3.621, 20.723], [8.083, 8.869, 22.687], [5.318, 3.629, 20.918], [1.541, 7.134, 22.313], [0.068, 0.131, 20.924], [2.654, 0.214, 18.478], [2.789, 7.14, 20.726], [3.866, 1.828, 19.165], [10.103, 1.53, 15.127], [8.039, 0.12, 20.728], [5.318, 7.132, 20.92], [9.302, 1.808, 19.08], [1.112, -0.246, 14.532], [0.066, 7.133, 20.926], [4.203, 1.879, 21.208], [6.789, 7.124, 22.311], [6.859, 1.938, 18.22], [1.529, 2.153, 18.083], [1.539, 0.134, 22.316], [8.088, 5.368, 22.682], [9.454, 1.878, 21.21], [9.44, 3.604, 17.107], [5.642, 1.877, 22.735], [2.834, 8.885, 22.686], [6.088, 2.587, 15.36], [8.937, 0.091, 17.089], [8.045, 3.556, 18.624], [10.427, 8.872, 17.316], [10.302, 1.664, 17.098], [1.118, 0.05, 16.852], [3.832, 7.179, 16.992], [7.781, 0.23, 18.703], [2.79, 3.632, 20.722], [2.84, 5.384, 22.677], [2.837, 1.887, 22.684], [9.456, 5.378, 21.209], [1.145, 7.245, 17.089], [9.09, 7.078, 16.993], [3.975, 5.516, 19.088], [9.452, 8.88, 21.213], [6.788, 0.124, 22.313], [4.023, 0.104, 17.097], [5.646, 5.377, 22.732], [4.206, 5.38, 21.204], [9.199, 5.44, 19.049], [0.068, 3.628, 20.924], [1.537, 5.154, 18.37], [3.926, 8.838, 19.044], [1.544, 3.631, 22.311], [4.202, 8.881, 21.211], [5.641, 8.877, 22.739], [2.789, 0.138, 20.729], [0.193, 3.459, 13.821], [1.628, 6.426, 11.442], [5.973, 9.649, 15.6], [7.556, 0.752, 14.87], [9.526, 5.407, 11.645], [5.144, 2.021, 17.197], [5.82, 4.072, 13.144], [2.717, 9.305, 14.868], [10.228, 8.923, 15.246], [8.991, 7.02, 14.411], [5.106, 5.199, 15.307], [5.125, 6.964, 10.705], [2.542, 6.919, 14.837], [4.204, -0.131, 15.166]]}, "run_times": ["melt and quench of 2 cells with the learned potential PET-MAD, 64 runs (158 atoms): 2,682 to 5,552 s each on 4 vCPUs (AMD EPYC, Intel Xeon).", "r²SCAN relaxation, 128 runs (158 atoms): 75 to 1,528 s each on 16 vCPUs (AMD EPYC, Intel Xeon).", "HSE06 single point, 4 runs (158 atoms): 374 to 922 s each on 16 vCPUs (AMD EPYC, Intel Xeon)."]}